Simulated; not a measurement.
{"formula": "ErPt3Al5", "space_group": "Pnma", "property": "orbital make-up of the electronic states", "method": {"name": "r²SCAN, with Löwdin's projections of the states", "program": "our DFT code", "known_error": "In our tests on 61 crystals, our DFT code and VASP agreed within 0.05 eV on a centre and 1 point on a share nine times in ten, but another choice of orbitals often changes a share by 10 to 60% of itself, and typically moves a centre by 0.1 eV, or by 0.3 for an early metal's d and 0.7 for a metal's p."}, "notes": ["Our DFT code projects the states on free atoms' orbitals, made orthogonal by Löwdin's method, and our own script averages over energy, so counts and shares are approximate.", "A shell's centre is the mean energy of the middle 80% of its filled states, over all its element's atoms, and its marks are the means around their 10% and 90% points. Its count includes its share of the bonds, so a formally empty shell has one too.", "Energies are from the Fermi level, and states are counted down to −12 eV, or −17 for Er 5d and Al 3p. A shell may have gaps between its marks, so its centre is a mean and needn't be a level. Weight in a distant band can pull a mark far out, and the centre too.", "Densities of states are of both spins, and are converged to about 5%, except beside narrow peaks and in dips. Those at the Fermi level are averaged over about 0.1 eV, so beside a steep edge they take in its tail.", "The rest of the states lies in shells that aren't named, such as most elements' outer s, or in no orbital, as between the atoms. Most metals' empty p shells aren't projected on, so their neighbours' counts and shares take in part of that weight.", "The d shell of Er is wide enough to take in part of the neighbours' states, so its weight in the filled states and at the Fermi level can be too high.", "These states are calculated without spin–orbit coupling, which would split Pt 5d.", "The remaining notes are on the crystal's structure and ground state.", "Er is calculated as trivalent, with its 4f electrons held in the core, so their moment and levels are left out. Its PAW file is pslibrary's, regenerated with an added f projector that was set by agreement with VASP.", "The ground state's values with spin–orbit coupling are our DFT code's without it, plus the changes that VASP finds in r²SCAN, since our DFT code can't add it with our PAW files that hold 4f electrons in the core."], "structure": {"cell": {"a": 20.379, "b": 4.064, "c": 7.33}, "sites": [["Er", "4c", 0.1389, 0.25, 0.1175], ["Pt", "4c", 0.2429, 0.25, 0.6355], ["Pt", "4c", 0.4143, 0.25, 0.9182], ["Pt", "4c", 0.4257, 0.25, 0.3427], ["Al", "4c", 0.0161, 0.25, 0.3841], ["Al", "4c", 0.1195, 0.25, 0.6478], ["Al", "4c", 0.291, 0.25, 0.9452], ["Al", "4c", 0.2987, 0.25, 0.3271], ["Al", "4c", 0.4923, 0.25, 0.6309]], "relaxed_in": "r²SCAN", "starting_structure": "a measured one from the Crystallography Open Database"}, "values": {"filled_shells": {"Er 5d": {"electrons_per_atom": 2.0, "centre_eV": -2.81, "lower_mark_eV": -6.6, "upper_mark_eV": -0.4}, "Pt 5d": {"electrons_per_atom": 9.0, "centre_eV": -4.4, "lower_mark_eV": -6.0, "upper_mark_eV": -2.7}, "Al 3p": {"electrons_per_atom": 2.2, "centre_eV": -4.15, "lower_mark_eV": -8.3, "upper_mark_eV": -0.7}}, "states_at_the_fermi_level_per_eV_per_atom": 0.3, "mean_states_per_eV_per_atom_in_ranges_from_the_fermi_level": {"−1.5 to 0 eV": 0.37, "−0.3 to 0 eV": 0.31, "0 to 0.3 eV": 0.33, "0 to 1.5 eV": 0.28}, "shares_at_the_fermi_level_percent": {"Al 3p": 47, "Er 5d": 19, "Pt 5d": 16, "the rest": 18}, "states_at_the_fermi_level_per_eV_per_atom_of_its_element": {"Er 5d": 0.51, "Pt 5d": 0.14, "Al 3p": 0.25}}, "ground_state": {"method": "r²SCAN", "program": "our DFT code", "energy_above_hull_meV_per_atom": 0, "magnetic_order_without_4f_moments": "none"}, "notes_on_the_results": {"notes": ["Within 1.5 eV of the Fermi level the density of states, per eV and atom and averaged over about 0.1 eV, is highest (0.45) at −1.10 eV. Within 1.5 eV of the Fermi level it is lowest (0.21) at +1.40 eV."]}, "run_times": {"this_property": ["Our DFT code, r²SCAN single point with density of states (36 atoms, 135 k-points, 576-point k-mesh for the density of states): 2.5 min on 16 vCPUs (AMD EPYC)."]}}